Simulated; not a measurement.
{"formula": "TiVMn", "space_group": "Amm2", "property": "electric field gradients and quadrupole couplings", "method": {"name": "r²SCAN", "program": "dft", "known_error": "In our tests on 74 crystals, none a known magnet or with a U, 83 quadrupole couplings lay typically 10% from the measured ones, but small ones can be far off, and in four salts with nearly degenerate d orbitals Fe's Mössbauer splittings were mostly 1.6 to 3 times too large."}, "notes": ["The gradients are for atoms at rest. Vzz is the tensor's principal value of largest size. A coupling is the size of eQVzz/h, for the isotope's tabulated quadrupole moment Q (Stone, IAEA, INDC(NDS)-0833, 2021). A site's number counts its element's sites in the structure's order.", "The gradients are those of the magnetic state, whose order, uneven filling of the orbitals or slight distortion can give a site a gradient or an asymmetry that the structure's symmetry forbids. Where it makes a site's atoms differ, the largest is given. An NQR line leaves out the hyperfine field of that order, which would split it.", "The remaining notes are on the crystal's structure and ground state.", "r²SCAN can give a metal moments that are too large, or that the real one lacks, and can choose the wrong order."], "caution": "Some of these results are doubtful; see the notes after them.", "values": {"sites": {"Ti1": {"Vzz_1e21_V_per_m2": -0.89, "asymmetry": 0.01, "isotope": "49Ti", "quadrupole_coupling_size_MHz": 5.29, "highest_NQR_line_MHz": 1.13}, "Ti2": {"Vzz_1e21_V_per_m2": -0.32, "asymmetry": 0.08, "isotope": "49Ti", "quadrupole_coupling_size_MHz": 1.89, "highest_NQR_line_MHz": 0.404}, "V1": {"Vzz_1e21_V_per_m2": 2.65, "asymmetry": 0.64, "Vzz_axis": "at 34° to its shortest bond (to Mn)", "isotope": "51V", "quadrupole_coupling_size_MHz": 3.33, "highest_NQR_line_MHz": 0.684}, "V2": {"Vzz_1e21_V_per_m2": 2.24, "asymmetry": 0.91, "Vzz_axis": "along a", "isotope": "51V", "quadrupole_coupling_size_MHz": 2.82, "highest_NQR_line_MHz": 0.55}, "Mn1": {"Vzz_1e21_V_per_m2": -1.31, "asymmetry": 0.92, "isotope": "55Mn", "quadrupole_coupling_size_MHz": 10.4, "highest_NQR_line_MHz": 2.79}, "Mn2": {"Vzz_1e21_V_per_m2": 4.78, "asymmetry": 0.45, "isotope": "55Mn", "quadrupole_coupling_size_MHz": 38.1, "highest_NQR_line_MHz": 11.0}, "Mn3": {"Vzz_1e21_V_per_m2": 5.34, "asymmetry": 0.26, "isotope": "55Mn", "quadrupole_coupling_size_MHz": 42.6, "highest_NQR_line_MHz": 12.6}}}, "structure": {"cell": {"a": 7.734, "b": 5.031, "c": 8.764}, "sites": [["Ti", "4c", 0.1935, 0, 0], ["Ti", "4c", 0.3193, 0, 0.3332], ["V", "4c", 0.2596, 0, 0.6654], ["V", "4d", 0, 0.2424, 0.2533], ["Mn", "2a", 0, 0, 0.4979], ["Mn", "2b", 0.5, 0, 0.8401], ["Mn", "4e", 0.5, 0.2409, 0.0812]], "relaxed_in": "r²SCAN", "starting_structure": "a calculated one from the Alexandria database"}, "ground_state": {"method": "r²SCAN", "program": "dft", "energy_above_hull_meV_per_atom": 59, "magnetic_order": "ferrimagnetic"}, "notes_on_the_results": {"notes": ["By Löwdin's projections, V1's d orbitals hold 4.07 electrons, and dxy + dx²−y² − (dxz + dyz)/2 − dz² is −0.17, with z along the axis of Vzz; V2's d orbitals hold 4.08 electrons, and dxy + dx²−y² − (dxz + dyz)/2 − dz² is +0.04, with z along the axis of Vzz. These counts move charge from anions to cations, so they compare only between sites with like neighbours, and to about 0.03 electron. A positive imbalance makes Vzz more positive, but uneven p orbitals, which aren't counted, often outweigh it.", "At Ti1, Ti2, Mn1, Mn2 and Mn3, a coarser mesh of k-points may change the gradient by up to a quarter, or by 0.04 × 10²¹ V/m² where it is small.", "Where the asymmetry is near 1, Vzz's sign and axis say little.", "The remaining notes are on the crystal's structure and ground state.", "Another structure of this formula, one from Alexandria in space group Imma, lies 46 meV per atom below the crystal."]}, "run_times": {"this_property": ["r²SCAN single point with electric field gradients, 2 runs (12 atoms, spin-polarised): 2.5 min (600 k-points) and 4.0 min (1,200 k-points) on 16 vCPUs (Intel Xeon).", "r²SCAN single point (12 atoms, 600 k-points, spin-polarised): 2.1 min on 16 vCPUs (Intel Xeon).", "Together these used 2.3 vCPU-hours."]}}